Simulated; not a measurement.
{"formula": "Cr2Te2BrCl", "space_group": "Pmm2", "property": "lattice thermal conductivity", "of": {"temperature_K": 300}, "method": {"name": "the phonons' Boltzmann equation with three-phonon, four-phonon and isotope scattering but none by electrons or spins, and wave-like tunnelling between branches, on forces from r²SCAN+rVV10", "program": "The DFT code, phono3py 4.13 and FourPhonon 1.3, with our own scripts for the force constants", "known_error": "In our test on six metals, against the lattice's part in published calculations that have the electrons' scattering, three came within 15% and three were about 2 to 4 times too high, and four carbides and nitrides that we checked for their high values were 4 to 9 times too high."}, "notes": ["Br and Cl are ordered here on sites with like surroundings, over which a real sample may mix them at random. The conductivity is the ordered model's. Scattering by disorder is left out, so the disordered alloy's may be several times lower, above all where it mixes unlike masses.", "The conductivity is a mean over directions, for the perfect lattice as it is at 0 K, whether or not that survives to this temperature.", "The force constants were fitted to the forces in 244 randomly displaced supercells, without the long-range forces of Born charges, which need a gap.", "Across weak bonds the value is the least sure: in three layered crystals, other random supercells moved it by 11 to 24%, and the ratio of the best direction to the worst by up to 37%.", "The forces are those of the ferromagnetic state that was calculated, at 0 K. Heat that the spins carry is left out, and so is their scattering of phonons. That scattering would lower the lattice's part, above all where the spins are disordered.", "The strongest bonds set the cubic forces' share, which says little of a loosely held atom.", "The carriers' medians are weighted by the heat that each mode carries, and that of the free path needn't be the product of the other two. These medians follow whichever modes still carry the heat, so more scattering can raise them.", "The carriers' speed along a direction is only its part that way, and the figures that name no direction are of the mean.", "Branches are counted from the lowest at each wavevector.", "The phonons' mesh has 1,989 wavevectors, and a listed mode's share of the heat is that of all its equivalent wavevectors together. The modes nearest Γ also stand for the longer waves that the mesh misses, so their shares, and those of the lowest frequencies, depend on the mesh.", "Tunnelling between branches is in the conductivity, and is left out of the shares of the heat and of the medians.", "The grains' walls are taken to scatter every phonon. The values by axis within one grain include tunnelling.", "An element's sites are numbered in the order in which the structure lists them.", "The heat capacity and the diffusivity too are the vibrations' alone.", "The supercells' electrons are smeared by 0.2 eV, which weakens any anomaly that comes from the Fermi surface.", "Wavevectors q are in the reciprocal axes of the conventional cell.", "The values leave out spin–orbit coupling.", "The remaining notes are on the crystal's structure and ground state.", "Without a U, r²SCAN+rVV10 can turn an insulating oxide or halide with moments into a metal.", "r²SCAN+rVV10 can give a metal moments that are too large, or that the real one lacks, and can choose the wrong order.", "r²SCAN's large moments on Cr made several metals' volumes over 5% too large in our tests."], "caution": "The crystal's structure or ground state is in some doubt; see the notes after the results.", "structure": {"cell": {"a": 3.685, "b": 5.474, "c": 7.568}, "sites": [["Cr", "1a", 0, 0, 0], ["Cr", "1d", 0.5, 0.5, 0.317], ["Te", "1b", 0, 0.5, 0.0554], ["Te", "1c", 0.5, 0, 0.2635], ["Br", "1b", 0, 0.5, 0.5447], ["Cl", "1c", 0.5, 0, 0.7955]], "relaxed_in": "r²SCAN+rVV10", "starting_structure": "a calculated one, made by putting other elements into a structure from the Materials Project or the Crystallography Open Database and relaxing it with the learned potential PET-OMat"}, "values": {"conductivity_W_per_m_K": 6.9, "conductivity_by_axis_W_per_m_K": {"a": 13, "b": 6.3, "c": 1.1}, "isotopically_pure_conductivity_W_per_m_K": 7.2, "conductivity_in_100_nm_grains_W_per_m_K": 4.4, "conductivity_by_axis_within_one_100_nm_grain_W_per_m_K": {"a": 8.7, "b": 4.1, "c": 0.54}, "frequency_below_which_heat_is_carried_in_100_nm_grains_cm-1": {"50%": 64, "90%": 113}, "percent_of_heat_by_the_lowest_three_branches_in_100_nm_grains": 66, "lattice_thermal_diffusivity_mm2_per_s": 4.5, "isochoric_heat_capacity_MJ_per_m3_K": 1.54, "heat_carriers": {"median_free_path_nm": 42, "median_speed_km_per_s": 1.9, "median_lifetime_ps": 19, "percent_of_heat_capacity_that_carries_half_the_heat": 2.9}, "heat_carriers_along_the_best_direction": {"median_speed_km_per_s": 1.8, "median_lifetime_ps": 18, "percent_of_heat_capacity_that_carries_half_the_heat": 2.6}, "heat_carriers_along_the_worst_direction": {"median_speed_km_per_s": 1.2, "median_lifetime_ps": 74, "percent_of_heat_capacity_that_carries_half_the_heat": 0.12}, "frequency_below_which_heat_is_carried_cm-1": {"50%": 48, "90%": 101}, "percent_of_heat_by_frequency_cm-1": {"0 to 20": 11, "20 to 40": 26, "40 to 60": 23, "60 to 80": 13, "80 to 100": 16, "100 to 120": 6, "over 120": 5}, "percent_of_heat_by_branch": {"1": 18, "2": 32, "3": 26, "4": 7, "5": 6, "6": 5, "7 to 18": 8}, "modes_that_carry_the_most_heat": [{"branch": 3, "at": "q = (1/17, 0, 0)", "equivalent_wavevectors": 2, "frequency_cm-1": 20, "speed_km_per_s": 3.8, "lifetime_ps": 200, "percent_of_heat": 2.4}, {"branch": 3, "at": "q = (1/17, 1/13, 1/9)", "equivalent_wavevectors": 8, "frequency_cm-1": 29, "speed_km_per_s": 3.7, "lifetime_ps": 45, "percent_of_heat": 1.4}, {"branch": 3, "at": "q = (1/17, 1/13, 0)", "equivalent_wavevectors": 4, "frequency_cm-1": 27, "speed_km_per_s": 3.9, "lifetime_ps": 71, "percent_of_heat": 1.4}, {"branch": 2, "at": "q = (1/17, 0, 0)", "equivalent_wavevectors": 2, "frequency_cm-1": 12, "speed_km_per_s": 2.2, "lifetime_ps": 330, "percent_of_heat": 1.4}, {"branch": 3, "at": "q = (1/17, 0, 1/9)", "equivalent_wavevectors": 4, "frequency_cm-1": 22, "speed_km_per_s": 3.4, "lifetime_ps": 74, "percent_of_heat": 1.2}, {"branch": 2, "at": "q = (0, 1/13, 0)", "equivalent_wavevectors": 2, "frequency_cm-1": 10, "speed_km_per_s": 2.1, "lifetime_ps": 370, "percent_of_heat": 1.1}, {"branch": 2, "at": "q = (1/17, 1/13, 1/9)", "equivalent_wavevectors": 8, "frequency_cm-1": 20, "speed_km_per_s": 2.5, "lifetime_ps": 65, "percent_of_heat": 1.0}, {"branch": 1, "at": "q = (0, 1/13, 1/9)", "equivalent_wavevectors": 4, "frequency_cm-1": 12, "speed_km_per_s": 1.9, "lifetime_ps": 190, "percent_of_heat": 0.9}], "heat_capacity_weighted_anharmonic_linewidth_percent_of_frequency": 1.1, "cubic_forces_at_classical_thermal_displacements_percent_of_harmonic": 19, "four_phonon_percent_of_heat_carrying_phonons_scattering": 9, "tunnelling_percent_of_conductivity": 1}, "ground_state": {"method": "r²SCAN+rVV10", "program": "dft", "energy_above_hull_meV_per_atom": 36, "magnetic_order": "ferromagnetic", "kind_of_order_is_decided_in_this_method": false}, "notes_on_the_results": {"notes": ["In r²SCAN+rVV10 the crystal has no gap, or one of under 0.1 eV. Heat that electrons carry, which is most of a good metal's, is left out, and so is their scattering of phonons. In our test, InAs, InSb and black phosphorus, whose calculated gaps are under 0.1 eV, came within 13% of their measured conductivities. Cu, TiC and θ-TaN came within 15% of the lattice's part in published calculations that have that scattering, but W was 4 times as high. Al was about 2 to 3.5 times as high as published even without it. TiN, HfN, TaC and NbC, which were checked for their high values, were 4 to 9 times as high as published lattice parts.", "The conductivity would be 12% higher without four-phonon scattering, and 6% lower in the relaxation-time approximation.", "Our own correction for the longest sound waves, which phono3py's mesh samples poorly, gives 7% of the conductivity.", "By the fitted force constants, the lowest optical mode at Γ is 68 cm⁻¹, moving the atoms mostly along b, with 77% of its kinetic energy on Br and 17% on Te (15% on Te1); and the lowest mode of the waves that double the cell, at q = (0, 0, 1/2), is 20 cm⁻¹, moving the atoms mostly along a, with 57% of its kinetic energy on Te (29% on Te1 and 28% on Te2), 22% on Cr (11% on Cr2 and 10% on Cr1) and 15% on Br. Under 40 cm⁻¹ the fit can be off by tens of cm⁻¹, and can hide a weak instability. A mode can be low because its atoms are heavy, so these shares needn't show which atom is held most loosely.", "A separate calculation of its harmonic spectrum, by frozen waves, found no imaginary mode at its own wavevectors.", "The remaining notes are on the crystal's structure and ground state.", "The crystal's relaxation moved far from the starting structure.", "The magnetic order is undecided, since the lowest states are too close to rank with confidence."]}, "run_times": {"this_property": ["Drawing of randomly displaced supercells: 1 s on 4 vCPUs (AMD EPYC).", "r²SCAN+rVV10 single point, 248 runs (spin-polarised): from 17 s (24 atoms, 24 k-points) to 3.2 min (30 atoms, 42 k-points) on 16 vCPUs, summing to 3.1 h.", "phono3py and FourPhonon, phonon Boltzmann transport with three-phonon scattering and randomly sampled four-phonon processes, after a fit of force constants to given forces (6 atoms, 1,989 three-phonon q-points): 5.8 min on 16 vCPUs (Intel Xeon).", "Together these used 51 vCPU-hours."]}}